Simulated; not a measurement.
{"formula": "Cs3FeSe3", "space_group": "Cmce", "property": "phonon spectrum", "method": {"name": "harmonic phonons by finite displacements in r²SCAN+rVV10", "program": "Our DFT code for the forces and phonopy 4.13 for the interpolation, with our own scripts for the force constants and sums", "known_error": "In our tests of r²SCAN, 11 of 136 crystals with a measured structure had an imaginary mode, and in 7 crystals whose lowest mode was at 20i to 73i cm⁻¹, VASP's lay within 9 cm⁻¹ of it."}, "notes": ["The force constants are from frozen waves at 6 distinct wavevectors, on a superlattice that is at least 14 Å across.", "The LO–TO splitting is from Born charges and ε∞ found by perturbation theory in our DFT code with PBEsol+U, on the crystal as relaxed in PBEsol+U, with a U of 3.5 eV on Fe, so the longitudinal modes and the highest frequency are less sure than the rest.", "The optical frequencies at Γ are without the shift of the longitudinal modes.", "The zone's boundary is listed only where a wave doubles the cell.", "The dispersion's lines are in the reciprocal axes of the conventional cell, and run from Γ up to the wave that doubles the primitive cell. A point with * is interpolated, which is least sure for the lowest branches, and can make a real mode imaginary. At ζ = 0 the longitudinal modes have their shift for that direction.", "A negative frequency is an imaginary one.", "Wavevectors q are in the reciprocal axes of the conventional cell.", "The remaining notes are on the crystal's structure and ground state.", "Without a U, the gap in r²SCAN+rVV10 of a compound with moments on an open d shell can be several times too narrow.", "r²SCAN+rVV10 can choose the wrong magnetic order, or give one to a crystal that really has none."], "caution": "Some of these results are doubtful; see the notes after them.", "structure": {"cell": {"a": 19.933, "b": 7.446, "c": 13.877}, "sites": [["Cs", "8f", 0, 0.1212, 0.1942], ["Cs", "16g", 0.1765, 0.1405, 0.878], ["Fe", "8d", 0.4237, 0, 0], ["Se", "8f", 0, 0.2275, 0.444], ["Se", "16g", 0.1433, 0.1248, 0.6247]], "relaxed_in": "r²SCAN+rVV10", "starting_structure": "a calculated one from the Materials Project"}, "values": {"has_imaginary_modes": true, "most_imaginary_frequency_cm-1": -9, "most_imaginary_at": "Γ", "highest_frequency_cm-1": 280, "optical_frequencies_at_gamma_cm-1": [-9, 13, 19, 24, 30, 32, 32, 32, 37, 39, 41, 42, 44, 46, 47, 48, 48, 50, 52, 55, 56, 56, 58, 61, 61, 62, 62, 63, 63, 63, 66, 66, 67, 69, 70, 73, 73, 73, 74, 74, 76, 77, 80, 81, 81, 82, 82, 87, 92, 97, 99, 99, 100, 100, 102, 106, 108, 108, 109, 110, 112, 120, 120, 121, 125, 179, 180, 202, 202, 217, 217, 246, 251, 260, 261, 261, 265, 267, 270, 274, 276], "highest_longitudinal_frequency_at_gamma_cm-1": 280, "frequencies_at_zone_boundary_cm-1": {"q = (1, 0, 0)": [-4, 13, 17, 18, 27, 27, 33, 34, 37, 38, 39, 39, 41, 41, 42, 44, 45, 45, 46, 46, 50, 52, 53, 53, 53, 55, 57, 58, 61, 62, 62, 64, 64, 64, 65, 67, 68, 68, 70, 71, 71, 73, 75, 75, 75, 79, 80, 80, 82, 82, 90, 92, 97, 97, 100, 101, 103, 106, 108, 110, 112, 112, 113, 113, 120, 120, 121, 124, 179, 179, 202, 202, 217, 217, 249, 259, 259, 264, 265, 268, 270, 270, 270, 274], "q = (0, 0, 1/2)": [8, 8, 16, 16, 21, 21, 28, 28, 31, 31, 36, 36, 40, 40, 42, 42, 43, 43, 49, 49, 52, 52, 53, 53, 55, 55, 57, 57, 61, 61, 62, 62, 63, 63, 69, 69, 70, 70, 73, 73, 73, 73, 76, 76, 81, 81, 82, 82, 89, 89, 91, 91, 97, 97, 101, 101, 102, 102, 108, 108, 108, 108, 111, 111, 120, 120, 123, 123, 180, 180, 202, 202, 217, 217, 248, 248, 261, 261, 265, 265, 272, 272, 276, 276], "q = (1, 0, 1/2)": [21, 21, 22, 22, 30, 30, 32, 32, 35, 35, 38, 38, 41, 41, 44, 44, 44, 44, 46, 46, 48, 48, 51, 51, 55, 55, 57, 57, 59, 59, 61, 61, 62, 62, 68, 68, 68, 68, 71, 71, 72, 72, 74, 74, 79, 79, 82, 82, 83, 83, 92, 92, 99, 99, 100, 100, 102, 102, 109, 109, 111, 111, 112, 112, 120, 120, 123, 123, 179, 179, 202, 202, 217, 217, 252, 252, 262, 262, 269, 269, 269, 269, 272, 272], "q = (1/2, 1/2, 0)": [22, 22, 25, 25, 28, 28, 33, 33, 34, 34, 41, 41, 42, 42, 45, 45, 48, 48, 52, 52, 53, 53, 55, 55, 56, 56, 57, 57, 60, 60, 61, 61, 63, 63, 67, 67, 68, 68, 71, 71, 72, 72, 76, 76, 80, 80, 82, 82, 83, 83, 91, 91, 99, 99, 101, 101, 104, 104, 106, 106, 110, 110, 114, 114, 120, 120, 124, 124, 180, 180, 202, 202, 217, 217, 249, 249, 261, 261, 264, 264, 268, 268, 274, 274], "q = (1/2, 1/2, 1/2)": [24, 24, 26, 26, 33, 33, 35, 35, 35, 35, 38, 38, 41, 41, 45, 45, 46, 46, 51, 51, 54, 54, 54, 54, 55, 55, 57, 57, 59, 59, 60, 60, 63, 63, 68, 68, 70, 70, 71, 71, 75, 75, 76, 76, 79, 79, 80, 80, 82, 82, 91, 91, 100, 100, 102, 102, 102, 102, 106, 106, 110, 110, 114, 114, 120, 120, 123, 123, 180, 180, 202, 202, 217, 217, 248, 248, 262, 262, 263, 263, 268, 268, 274, 274]}, "dispersion_cm-1": {"(ζ, 0, 0)": {"ζ = 0": [-9, 0, 0, 0, 13, 19, 24, 30, 31, 32, 32, 37, 39, 41, 42, 44, 46, 47, 48, 48, 51, 52, 55, 56, 56, 58, 61, 61, 62, 62, 63, 63, 63, 66, 66, 67, 69, 70, 73, 73, 74, 74, 76, 77, 79, 80, 81, 81, 82, 87, 88, 92, 97, 99, 99, 100, 101, 102, 107, 108, 109, 111, 112, 113, 120, 120, 121, 125, 180, 180, 202, 202, 217, 217, 246, 260, 261, 261, 265, 266, 267, 270, 274, 276], "ζ = 1/2*": [-5, 7, 10, 19, 21, 26, 27, 31, 32, 34, 35, 39, 40, 40, 41, 42, 46, 46, 49, 51, 52, 52, 52, 52, 54, 56, 56, 61, 62, 62, 63, 64, 64, 66, 66, 67, 67, 69, 72, 73, 73, 74, 76, 76, 76, 79, 80, 80, 82, 83, 89, 92, 97, 98, 100, 100, 102, 105, 107, 109, 111, 111, 112, 113, 120, 120, 121, 124, 179, 180, 202, 202, 217, 217, 248, 259, 260, 263, 265, 266, 268, 270, 274, 274], "ζ = 1": [-4, 13, 17, 18, 27, 27, 33, 34, 37, 38, 39, 39, 41, 41, 42, 44, 45, 45, 46, 46, 50, 52, 53, 53, 53, 55, 57, 58, 61, 62, 62, 64, 64, 64, 65, 67, 68, 68, 70, 71, 71, 73, 75, 75, 75, 79, 80, 80, 82, 82, 90, 92, 97, 97, 100, 101, 103, 106, 108, 110, 112, 112, 113, 113, 120, 120, 121, 124, 179, 179, 202, 202, 217, 217, 249, 259, 259, 264, 265, 268, 270, 270, 270, 274]}, "(0, ζ, 0)": {"ζ = 0": [-9, 0, 0, 0, 13, 19, 24, 30, 31, 32, 33, 37, 39, 41, 42, 46, 47, 47, 48, 48, 50, 52, 55, 56, 56, 58, 61, 61, 62, 62, 63, 63, 63, 66, 66, 67, 69, 70, 73, 73, 73, 74, 74, 76, 80, 81, 81, 81, 82, 82, 92, 97, 99, 99, 100, 101, 102, 104, 107, 108, 108, 109, 111, 112, 120, 120, 121, 125, 179, 180, 202, 202, 217, 217, 246, 251, 260, 261, 261, 267, 268, 270, 274, 280], "ζ = 1/2*": [19, 21, 25, 27, 30, 31, 31, 33, 34, 36, 40, 41, 42, 43, 45, 46, 46, 47, 52, 52, 52, 53, 55, 55, 56, 57, 57, 59, 59, 59, 61, 62, 63, 64, 67, 67, 68, 69, 70, 72, 72, 72, 76, 77, 80, 80, 81, 81, 82, 85, 91, 92, 98, 100, 101, 101, 102, 105, 105, 107, 109, 110, 114, 114, 119, 120, 123, 124, 180, 180, 202, 202, 217, 217, 247, 250, 260, 262, 264, 265, 267, 269, 272, 275], "ζ = 1": [-4, 13, 17, 18, 27, 27, 33, 34, 37, 38, 39, 39, 41, 41, 42, 44, 45, 45, 46, 46, 50, 52, 53, 53, 53, 55, 57, 58, 61, 62, 62, 64, 64, 64, 65, 67, 68, 68, 70, 71, 71, 73, 75, 75, 75, 79, 80, 80, 82, 82, 90, 92, 97, 97, 100, 101, 103, 106, 108, 110, 112, 112, 113, 113, 120, 120, 121, 124, 179, 179, 202, 202, 217, 217, 249, 259, 259, 264, 265, 268, 270, 270, 270, 274]}, "(0, 0, ζ)": {"ζ = 0": [-9, 0, 0, 0, 13, 19, 25, 30, 31, 32, 32, 37, 39, 41, 42, 44, 46, 47, 48, 49, 50, 52, 55, 56, 56, 58, 61, 61, 62, 62, 63, 63, 63, 66, 66, 67, 69, 70, 73, 73, 74, 74, 76, 76, 77, 81, 81, 82, 82, 87, 91, 92, 97, 99, 100, 101, 102, 104, 107, 108, 108, 109, 111, 112, 120, 121, 121, 125, 179, 180, 202, 202, 217, 217, 246, 251, 260, 261, 265, 265, 270, 274, 275, 276], "ζ = 1/4*": [4, 9, 9, 12, 18, 22, 22, 29, 33, 33, 34, 34, 41, 41, 41, 43, 44, 49, 49, 50, 51, 51, 54, 56, 56, 58, 58, 58, 60, 61, 62, 62, 63, 64, 67, 67, 70, 71, 73, 73, 73, 75, 76, 77, 80, 81, 82, 82, 83, 88, 91, 92, 96, 99, 100, 100, 101, 103, 107, 108, 108, 109, 111, 111, 120, 120, 122, 125, 179, 180, 202, 202, 217, 217, 247, 250, 260, 261, 265, 265, 270, 273, 275, 276], "ζ = 1/2": [8, 8, 16, 16, 21, 21, 28, 28, 31, 31, 36, 36, 40, 40, 42, 42, 43, 43, 49, 49, 52, 52, 53, 53, 55, 55, 57, 57, 61, 61, 62, 62, 63, 63, 69, 69, 70, 70, 73, 73, 73, 73, 76, 76, 81, 81, 82, 82, 89, 89, 91, 91, 97, 97, 101, 101, 102, 102, 108, 108, 108, 108, 111, 111, 120, 120, 123, 123, 180, 180, 202, 202, 217, 217, 248, 248, 261, 261, 265, 265, 272, 272, 276, 276]}}, "density_of_states": {"bin_width_cm-1": 20, "percent_of_modes": [2, 13, 20, 19, 10, 13, 3, 0, 2, 0, 5, 0, 3, 9], "percent_imaginary": "<0.1"}, "mean_frequency_cm-1": null, "zero_point_energy_meV_per_atom": null, "vibrational_entropy_J_per_K_mol_atoms": null, "isochoric_heat_capacity_J_per_K_mol_atoms": null}, "ground_state": {"method": "r²SCAN+rVV10", "program": "our DFT code", "energy_above_hull_meV_per_atom": 0, "magnetic_order": "antiferromagnetic"}, "notes_on_the_results": {"notes": ["There are imaginary modes at 2 of the 6 wavevectors that were calculated. The lowest calculated mode is 9i cm⁻¹ at Γ. It has 58% of its kinetic energy on Cs and 40% on Se. Se moves furthest. So the crystal would probably distort at 0 K, unless zero-point motion prevents it. Heat can make such a structure stable, which harmonic phonons can't show.", "The sums over the modes don't count as values, since they need every mode to be real. With every imaginary mode taken as a real one of the same size, the sums over the zone give a mean frequency of 101 cm⁻¹, a zero-point energy of 18.8 meV per atom, and at 298 K an entropy of 49.3 and a heat capacity of 24.2 J/(K·mol of atoms). The lowest gap in the spectrum runs from 125 to 179 cm⁻¹.", "The forces are those of its calculated antiferromagnetic order at 0 K."]}, "run_times": {"this_property": ["Our DFT code, r²SCAN+rVV10 single point, 37 runs (56 atoms, 24 k-points, spin-polarised): 3.0 to 4.7 min each on 16 vCPUs (AMD EPYC), summing to 2.2 h.", "Our DFT code, r²SCAN+rVV10 single point, 66 runs (112 atoms, 12 k-points, spin-polarised): 4.0 to 6.3 min each on 32 vCPUs, summing to 5.2 h.", "Our DFT code, PBEsol+U single point (56 atoms, 6 k-points, spin-polarised): 27 s on 16 vCPUs (AMD EPYC).", "Our DFT code, PBEsol+U relaxation, 2 runs (56 atoms, spin-polarised): 65 s (6 k-points, 7 steps) and 1.9 min (30 k-points, 2 steps) on 16 vCPUs (AMD EPYC).", "Our DFT code, PBEsol+U single point with band energies, 3 runs (56 atoms, 30 k-points, spin-polarised): from 1.7 min (bands at 15 k-points) to 4.9 min (bands at 49 k-points) on 16 vCPUs (AMD EPYC), summing to 9.4 min.", "Our DFT code, PBEsol+U DFPT permittivity and Born charges with their ground state (56 atoms, 12 k-points, further k-points of its own for the field's response, spin-polarised): 4.7 min on 16 vCPUs (AMD EPYC).", "phonopy, phonon spectrum and thermal properties from given force constants (28 atoms): 15 s on 4 vCPUs (Intel Xeon).", "phonopy, phonon density of states from given force constants (28 atoms): 3 s on 4 vCPUs (Intel Xeon).", "phonopy, phonon dispersion from given force constants (28 atoms): 3 s on 4 vCPUs (Intel Xeon).", "Together these used 207 vCPU-hours."]}}